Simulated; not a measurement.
{"molecule": "NO3", "what": "The cross section and rate for the ionisation of the neutral radical of the nitrato ligand by electrons, with its polarisability, in the gas", "formula": "NO3", "smiles": "[O][N+](=O)[O-]", "about": "Each species is calculated as one molecule in vacuum, in its lowest form found. Molecules are chosen to fill series, and some have never been made.", "method": {"structure": "The lowest form found of the neutral, a doublet, from starts that the learned potential OrbMol-v2 proposed. It was relaxed in ωB97X-D3(BJ), in PySCF.", "cross_section": "The binary-encounter-Bethe (BEB) model of Kim and Rudd (Phys. Rev. A 50, 3954), a formula with no fitted constant, on the binding and kinetic energies of Hartree–Fock orbitals from PySCF 2.15.1. Those are in def2-TZVP. The level with the largest share (82%) of the orbital that ωB97X-D3(BJ)'s ion lacks is moved to ωB97M-V's vertical ionisation energy, as is any that lies above that, and the others keep Hartree–Fock's energies, which are often too deep. The rates depend strongly on those levels, so they're rougher than the peak. It's the total over all the ions that a collision gives, but leaves out excitation followed by autoionisation. Orbitals of like energies are listed together.", "on_G₀W₀'s_levels": "The same sum, on ωB97X-D3(BJ)'s orbitals in that basis, with their binding energies from PySCF's G₀W₀ (density-fitted, by analytic continuation), and with no level moved. Each estimates a band of the photoelectron spectrum, without spin–orbit coupling, though beyond about 20 eV a real band often breaks up into satellites. Levels that DFT puts deeper than 40 eV only keep DFT's energies, and are marked so. A level's make-up is Löwdin's, in the free atoms' orbitals. Each spin has levels of its own, which only roughly stand for the ion's multiplets.", "dipole_and_polarisability": "ωB97M-V without its VV10 term, in PySCF, with all electrons in x2c-TZVPPall and diffuse functions. The polarisability is the electronic part alone, from the dipole in small static fields."}, "checks_against_measurements": ["On 13 measured peak cross sections of main-group molecules (etchants, CO2 and halides of Si, Ga, Ge and Sn), BEB on Hartree–Fock's levels is off by a mean of 1.54 Å² (20.6%), and it misses the limits that were set beforehand (20% in values, 50% in their differences, and 85% of those with the right sign). Its mean signed error is -9.8%, and its largest is 3.71 Å². Its differences between related molecules are 38% off, and 10 of the 11 that are clearly not zero have the right sign. On those 13, BEB on G₀W₀'s levels is off by 22.7%, and misses the limits too. On 7 more (alcohols, oxides of nitrogen and C2H2), which are too few to judge, the two are off by 12.5% and 20.6%, or 16.1% and 19.5% with a rough value for SiMe4.", "The rates, and the cross sections away from the peak, aren't checked.", "On 240 measured photoelectron bands up to 20 eV, of 50 small closed-shell molecules with no metal (matched in order), G₀W₀ is off by a mean of 0.24 eV (1.6%) and at most 1.0 eV, which passes the limit of 3% that was set beforehand. On 58 measured first bands of closed shells, many with heavy atoms, G₀W₀ is off by a mean of 0.15 eV (1.3%) and at most 0.5 eV, which passes the limit of 3% that was set beforehand. Radicals' aren't checked.", "On 16 measured polarisabilities (of hydrides, halides, three metallocenes and OsO4), ωB97M-V is off by a mean of 0.31 Å³ (3.6%), which passes the limit of 6% that was set beforehand, as do its trends. It had no case like this one, so this counts as unchecked."], "doubts": ["Some of these results are doubtful; see the notes after them."], "vertical_ionisation_energy_eV": {"ωB97M-V": 13.03, "PBE0-D3(BJ)": 13.0, "r²SCAN-D4": 12.93, "B2GP-PLYP-D3(BJ)": 13.29, "CCSD(T)": 13.02}, "Hartree–Fock_orbitals_[binding_eV,kinetic_eV,electrons]": [[13.6, 63.7, 1], [13.9, 64.1, 1], [14.3, 64.6, 1], [14.8, 73.0, 1, "moved to the ionisation energy"], [15.5, 69.1, 1], [16.1, 68.7, 1], [16.4, 67.2, 1], [17.1, 68.0, 1], [19.6, 74.8, 1], [21.2, 70.6, 1], [22.7, 71.0, 2], [23.1, 51.7, 2], [23.6, 71.4, 1], [25.3, 81.8, 1], [26.6, 80.9, 1], [38.2, 76.7, 1], [39.6, 77.4, 1], [40.5, 76.6, 1], [41.8, 80.0, 1], [47.0, 68.7, 1], [48.1, 70.5, 1], [434.1, 602.3, 2], [563.0, 794.5, 6]], "BEB_cross_section_Å²": {"15 eV": 0.103, "20 eV": 0.7, "30 eV": 2.08, "50 eV": 3.77, "70 eV": 4.51, "100 eV": 4.85, "200 eV": 4.42, "500 eV": 2.89, "1000 eV": 1.83}, "its_peak": {"eV": 111, "Å²": 4.87}, "BEB_rate_coefficient_for_Maxwellian_electrons_m³_per_s": {"kT = 2 eV": {"value": 1.8e-17, "with_the_methods'_highest_and_lowest_ionisation_energies": [1.7e-17, 1.8e-17]}, "kT = 3 eV": {"value": 2.5e-16, "with_the_methods'_highest_and_lowest_ionisation_energies": [2.5e-16, 2.6e-16]}, "kT = 5 eV": {"value": 2.6e-15, "with_the_methods'_highest_and_lowest_ionisation_energies": [2.6e-15, 2.6e-15]}, "kT = 10 eV": {"value": 2e-14, "with_the_methods'_highest_and_lowest_ionisation_energies": [2e-14, 2e-14]}}, "on_G₀W₀'s_levels": {"G₀W₀_levels_[binding_eV,kinetic_eV,electrons,make-up]": [[13.3, 77.1, 1, "100% O 2p"], [13.6, 66.9, 4, "99% O 2p"], [14.0, 69.0, 2, "99% O 2p"], [14.7, 72.6, 1, "99% O 2p"], [15.8, 69.4, 1, "98% O 2p"], [19.6, 72.4, 2, "56% O 2p, 30% O 2s"], [20.1, 72.1, 2, "58% O 2p, 27% O 2s"], [20.6, 51.2, 2, "54% N 2p, 43% O 2p"], [21.8, 84.6, 1, "53% O 2s, 38% O 2p"], [22.4, 85.1, 1, "51% O 2s, 39% O 2p"], [33.0, 78.5, 1, "59% O 2s, 34% N 2p"], [33.9, 80.7, 1, "62% O 2s, 32% N 2p"], [35.1, 77.8, 2, "53% O 2s, 40% N 2p"], [40.7, 69.9, 2, "42% N 2s, 40% O 2s", "DFT's"], [401.7, 601.6, 2, "100% N 1s", "DFT's"], [526.2, 793.8, 6, "100% O 1s", "DFT's"]], "BEB_cross_section_Å²": {"15 eV": 0.182, "20 eV": 1.0, "30 eV": 2.74, "50 eV": 4.66, "70 eV": 5.44, "100 eV": 5.75, "200 eV": 5.14, "500 eV": 3.32, "1000 eV": 2.09}, "its_peak": {"eV": 104, "Å²": 5.75}, "BEB_rate_coefficient_for_Maxwellian_electrons_m³_per_s": {"kT = 2 eV": 2.8e-17, "kT = 3 eV": 3.8e-16, "kT = 5 eV": 3.7e-15, "kT = 10 eV": 2.6e-14}, "agreement": "Its first level, at 13.31 eV, is 2% above ωB97M-V's vertical ionisation energy. Its peak is 18% above that on Hartree–Fock's levels, and its rate at kT = 3 eV is 49% above theirs."}, "in_ωB97M-V": {"dipole_moment_D": 0.12, "mean_polarisability_Å³": 4.19}, "atoms_in_ωB97X-D3(BJ)_Å": "O 0.000 0.000 0.000; N 1.034 0.584 0.066; O 1.172 1.822 -0.024; O 2.153 0.062 0.237", "notes_on_the_results": {"doubts": ["In ωB97M-V, NO3⁺ at the neutral's structure is a mixture of spins (⟨S²⟩ is 0.81, against 0.00 for a pure singlet), and no energy is corrected for that."]}, "run_times": ["ωB97X-D3(BJ) relaxations of a neutral species, with its vibrations, and its single points in four functionals and with spin–orbit coupling, and its ions at that structure, its Hartree–Fock orbitals and its dipole in small fields, in PySCF (4 atoms): 271 s on 4 vCPUs (AMD EPYC).", "ωB97X-D3(BJ) single points of a neutral and its cation, with the neutral's Hartree–Fock orbitals and G0W0 levels, in PySCF (4 atoms): 29 s on 4 vCPUs (AMD EPYC)."]}